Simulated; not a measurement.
{"formula": "AuNb(PO4)2", "space_group": "C2/m", "property": "Seebeck coefficient against doping and temperature", "of": {"carriers": "electrons"}, "method": {"name": "Boltzmann equation at a constant relaxation time, on r²SCAN's bands with spin–orbit coupling", "program": "The DFT code and BoltzTraP2 26.3.1", "known_error": "In our only tests with gaps over 1 eV in r²SCAN, on three oxides and TiCoSb, whose gaps reach 2.2 eV, it fell short of all 14 measured coefficients, typically by a third. Our checks add no k-points between the lines that a note describes, so a value can occasionally be off by several times what they show, above all where many bands cross near an edge, as in a supercell."}, "notes": ["Each mass is that of one parabolic band with as many electrons and the same conductivity or Seebeck coefficient. Those are of the electrons alone, and count the undoped crystal's own among them.", "While one sign of carrier conducts, the coefficient depends on how the relaxation time changes with energy, and not on its length. The second set of values has scattering in proportion to the density of states, which in doped crystals missed measurements by more, nearly always falling short, and sometimes had the wrong sign.", "Doping only moves the Fermi level in the static crystal's bands, which is crude at 10²¹ per cm³. Phonon drag and polarons are left out, and whether the crystal can be so doped or so heated isn't calculated.", "The remaining notes are on the crystal's structure and ground state.", "In our tests on compounds of Rh, Ir, Pd, Pt or Au with oxygen or a halogen, the gap in r²SCAN was typically 30 to 50% narrower than HSE06's, which may itself be too wide.", "With spin–orbit coupling a gap in r²SCAN is usually too narrow, so it needn't be nearer the real one than the gap without."], "caution": "Some of these results are doubtful; see the notes after them.", "structure": {"cell": {"a": 8.915, "b": 5.263, "c": 8.488, "beta": 103.99}, "sites": [["Au", "2a", 0, 0, 0], ["Nb", "2c", 0, 0, 0.5], ["P", "4i", 0.2963, 0, 0.2965], ["O", "4i", 0.1764, 0, 0.4017], ["O", "4i", 0.2245, 0, 0.118], ["O", "8j", 0.0998, 0.2649, 0.6534]], "relaxed_in": "r²SCAN", "starting_structure": "a calculated one from the Alexandria database"}, "values": {"net_doping_per_cm3": [1e+18, 1e+19, 1e+20, 1e+21], "seebeck_coefficient_microvolt_per_K": {"300 K": [-576, -378, -184, -85], "600 K": [-687, -489, -297, -153], "900 K": [-755, -565, -370, -194]}, "seebeck_coefficient_with_scattering_by_density_of_states_microvolt_per_K": {"300 K": [-542, -345, -154, 15], "600 K": [-615, -417, -221, -51], "900 K": [-672, -478, -281, -106]}, "seebeck_coefficient_by_axis_microvolt_per_K": {"best conducting": {"300 K": [-577, -379, -185, -90], "600 K": [-688, -491, -298, -153], "900 K": [-758, -565, -370, -193]}, "second": {"300 K": [-575, -377, -184, -78], "600 K": [-686, -488, -296, -154], "900 K": [-756, -566, -371, -196]}, "third": {"300 K": [-506, -308, -115, -25], "600 K": [-594, -396, -202, -52], "900 K": [-316, -458, -267, -97]}}, "conductivity_over_relaxation_time_1e18_per_ohm_m_s": {"300 K": [0.019, 0.19, 1.8, 12], "600 K": [0.015, 0.15, 1.4, 11], "900 K": [0.012, 0.12, 1.2, 10]}, "conductivity_over_relaxation_time_by_axis_1e18_per_ohm_m_s": {"best conducting": {"300 K": [0.033, 0.33, 3.2, 22], "600 K": [0.026, 0.26, 2.5, 21], "900 K": [0.022, 0.21, 2.1, 18]}, "second": {"300 K": [0.023, 0.23, 2.2, 14], "600 K": [0.018, 0.18, 1.7, 14], "900 K": [0.015, 0.14, 1.4, 12]}, "third": {"300 K": [0.00069, 0.0067, 0.049, 0.11], "600 K": [0.00028, 0.0028, 0.024, 0.094], "900 K": [0.00019, 0.0014, 0.013, 0.073]}}, "undoped_seebeck_coefficient_microvolt_per_K": {"900 K": -782}, "undoped_seebeck_coefficient_with_scattering_by_density_of_states_microvolt_per_K": {"900 K": -796}, "undoped_seebeck_coefficient_by_axis_microvolt_per_K": {"best conducting": {"900 K": -844}, "second": {"900 K": -793}, "third": {"900 K": 678}}, "undoped_conductivity_over_relaxation_time_1e18_per_ohm_m_s": {"900 K": 0.0026}, "undoped_conductivity_over_relaxation_time_by_axis_1e18_per_ohm_m_s": {"best conducting": {"900 K": 0.0045}, "second": {"900 K": 0.0031}, "third": {"900 K": 0.00021}}, "undoped_carriers_of_each_sign_per_cm3": {"900 K": 2.1e+17}, "fermi_level_above_the_conduction_band_bottom_eV": {"300 K": [-0.11, -0.05, 0.02, 0.15], "600 K": [-0.29, -0.17, -0.04, 0.12], "900 K": [-0.49, -0.31, -0.13, 0.07]}, "conductivity_mass_in_electron_masses": {"300 K": [1.5, 1.5, 1.5, 2.4], "600 K": [1.9, 1.9, 2.0, 2.5], "900 K": [2.4, 2.4, 2.4, 2.7]}, "seebeck_mass_in_electron_masses": {"300 K": [1.9, 1.9, 1.8, 3.0], "600 K": [2.2, 2.2, 2.3, 3.1], "900 K": [2.7, 2.7, 2.7, 3.0]}, "highest_power_factor_over_relaxation_time_1e10_W_per_m_K2_s": {"300 K": 8.7, "600 K": 27, "900 K": 39}, "doping_at_that_power_factor_per_cm3": {"300 K": 1e+21, "600 K": 1e+21, "900 K": 1e+21}, "seebeck_coefficient_at_that_power_factor_microvolt_per_K": {"300 K": -85, "600 K": -153, "900 K": -194}, "with_a_coefficient_of_at_least_100_microvolt_per_K": {"highest_power_factor_over_relaxation_time_1e10_W_per_m_K2_s": {"300 K": 6.2}, "doping_at_that_power_factor_per_cm3": {"300 K": 1e+20}, "seebeck_coefficient_at_that_power_factor_microvolt_per_K": {"300 K": -169}}, "gap_of_these_bands_eV": 1.39}, "ground_state": {"method": "r²SCAN", "program": "dft", "energy_above_hull_meV_per_atom": 30, "magnetic_order": "none"}, "notes_on_the_results": {"notes": ["The bands have a gap of 1.39 eV, against a gap of 1.71 eV without spin–orbit coupling.", "Within 0.3 eV of their bottom, the conduction bands have minima at Γ (one valley), at the zone-boundary point k = (1, 0, −0.5) (one valley, 0.16 eV higher) and at the zone-boundary point k = (0, 0, 0.5) (one valley, 0.19 eV higher). Here k is in the reciprocal axes of the conventional cell. Valleys with a barrier of under 15 meV between them count as one. Where two bands cross, the interpolation can make the crossing look like a valley.", "The sums count the calculated bands' states within 1.2 eV of the band edges, with BoltzTraP2's limit on the Fermi function's argument (fd._FD_XMAX) set to 60. For the second set, our script finds the mean squared velocity at each energy in bins of 0.005 meV, on up to eight randomly shifted k-meshes.", "BoltzTraP2 interpolated the bands from 454 k-points that symmetry leaves distinct, and misses further points near the edges by about 1 meV. The crystal's lattice planes lie up to 8.2 Å apart, so each k-point near a band edge was put on a line of 16 across the zone, at right angles to those planes. As a check, the sums were repeated with lines of half as many, and with a Fourier series that is smoother from one line to the next, each time with other random shifts. That changes the given tables of Seebeck coefficients and conductivities by 1% or less, with a coefficient's size taken as at least 86 μV/K and at most 500.", "The undoped values hang on the gap, and the coefficient above all on the assumption that electrons and holes have the same relaxation time. At 300 and 600 K so few carriers cross the gap that they aren't given.", "The values without an axis are for grains of all orientations side by side. In so low a symmetry the axes are the conductivity's principal ones, which are found anew at each doping and temperature. It can conduct under 5% as well along the third as it does at best, so the coefficient there is of little use, and a few carriers of the other sign can set it.", "The highest power factor is sought among the dopings of 10¹⁷ to 10²¹ per cm³ that give the coefficient the carriers' own sign, and leave the Fermi level within 0.5 eV of the gap. At 300, 600 and 900 K it is still rising at one of those limits. At 300 K its coefficient is under 100 μV/K in size, so the carriers' own conduction of heat would leave a poor thermoelectric."]}, "run_times": {"this_property": ["r²SCAN+SOC single point with band energies, 2 runs (12 atoms, 63 k-points): 14 s (bands at 60 k-points) and 50 s (bands at 145 k-points) on 16 vCPUs.", "r²SCAN+SOC single point with band energies, 2 runs (12 atoms, 63 k-points): 1.8 min (bands at 145 k-points) and 3.1 min (bands at 146 k-points) on 4 vCPUs (Intel Xeon).", "BoltzTraP2, band interpolation and Boltzmann transport, 3 runs (12 atoms, 6 bands): from 14 s (230 irreducible k-points) to 16 s (454 irreducible k-points) on 4 vCPUs (AMD EPYC), summing to 46 s.", "BoltzTraP2, band interpolation and search for valleys (12 atoms, 6 bands, 169 irreducible k-points): 2 s on 4 vCPUs (AMD EPYC).", "Together these used 40 vCPU-minutes."]}}